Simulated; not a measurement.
{"formula": "PbMo6S8", "space_group": "R-3", "property": "a calculation that gave no result", "of": {"calculation": "magnetocrystalline anisotropy", "settings": {"functional": "r2SCAN", "self-consistent": false}}, "method": {"name": "magnetocrystalline anisotropy, for the crystal as relaxed in r²SCAN", "program": "dft"}, "caution": "The crystal's structure or ground state is in some doubt; see the notes after the results.", "structure": {"cell": {"a": 9.299, "c": 11.537}, "sites": [["Pb", "3a", 0, 0, 0], ["Mo", "18f", 0.013, 0.1708, 0.4043], ["S", "6c", 0, 0, 0.2451], ["S", "18f", 0.0106, 0.3763, 0.2512]], "relaxed_in": "r²SCAN", "starting_structure": "a measured one from the Crystallography Open Database"}, "ground_state": {"method": "r²SCAN", "program": "dft", "energy_above_hull_meV_per_atom": 0, "magnetic_order": "ferromagnetic", "kind_of_order_is_decided_in_this_method": false}, "notes_on_the_results": {"notes": ["The anisotropy is not settled, since its moments vanish in this functional.", "The remaining notes are on the crystal's structure and ground state.", "The magnetic order is undecided, since the lowest states are too close to rank with confidence. DFT often gives a metal weak moments that the real one lacks, so this one's may not be real.", "The ground state's Fermi level lies about 0.4 eV below a gap of about 1.0 eV, with 2 holes between them for every 15 atoms.", "The moments vanish in a run with spin–orbit coupling, so the magnetic order that is given may exist only without it."]}, "run_times": {"this_calculation": ["r²SCAN single point with force-theorem magnetic anisotropy, stopped by an error, 3 runs (15 atoms, 128 k-points, spin-polarised): 52 s to 2.0 min each on 16 vCPUs (AMD EPYC), summing to 3.9 min."]}}